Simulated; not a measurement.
{"material": "amorphous SiO₂/largely crystalline HfO₂ with an oxide layer of 75% Sr and 25% Li", "family": "dipole layers between amorphous silica and largely crystalline hafnia", "design": {"dopant": "Sr", "codopant": "Li", "share": 25}, "added_cations_1e14_per_cm2": {"Li": 1.81, "Sr": 5.44}, "method": "Learned potentials made this structure. NEP89 quenched the two films, and PET-MAD relaxed them, and then, with every mass set to 25 u, melted the middle of the stack at 5000 K, held it at 3200 K for 4.5 ps, cooled it to 1400 K in 9 ps and then to 100 K, and relaxed it. r²SCAN at 500 eV (PAW, Γ point, dipole correction) then relaxed it for up to 12 steps, towards 0.12 eV/Å. Atoms tagged 0 stayed where the potentials put them, and those tagged 2 moved as one body. The undoped stacks' and crystalline oxides' values were calculated beforehand in the DFT code, with the same PAW files. A threshold shift is the vacuum step of a blank, which is the same stack with a layer of HfO₂, less this stack's.", "check_against_measurements": "This method missed its check: for six elements, differences between mean shifts were 0.32 V off, where 0.25 was allowed and predicting no change gives 0.44. That supports a large change's direction, and not its size. The other quantities are unchecked. No measured shift was compared for Li. Measured with Sr alone, in other stacks: the most negative of five caps of unknown dose (Kirsch et al., Applied Physics Letters, 2008), whose shifts were 0.25 to 0.6 V in size (Sivasubramani et al., VLSI Symposium 2007).", "limits": "There is no silicon channel, gate metal or fixed charge, and the layer was put at the interface by hand. The potentials have no explicit long-range electrostatics. PET-MAD's energies favour large dipoles more than r²SCAN's do, so it probably exaggerates differences between layers. The slab's free faces can set its gap. The melt's height is fixed by an assumed volume for each oxide, which the added thickness mostly repeats.", "note": "This is one small glass. Its step scatters from glass to glass by 0.6 to 1.2 V, depending on the layer, so only the mean of many is a prediction. A state's shares are as the DFT code divides it among the atoms, and another division would give other shares.", "zero_of_the_shifts": "The blank only adds HfO₂ to HfO₂, which should shift nothing, yet its vacuum step lies 0.26 ± 0.05 V from that of the stack with no layer, for an unknown cause. So the zero of these shifts is unsure by about that much, and those from the blank were mostly more negative than the measured ones.", "threshold_shift_of_all_cells_V": {"mean": -1.219, "standard_error": 0.075, "cells": 128, "mean_from_the_stack_with_no_layer": -0.954}, "r2SCAN": {"vacuum_step_hafnia_less_silica_eV": -1.068, "slab_gap_eV": 3.629, "highest_filled_state_shares": {"Si": 0.03, "O": 0.94, "Hf": 0.0, "Li": 0.02, "Sr": 0.01}, "lowest_empty_state_shares": {"Si": 0.01, "O": 0.52, "Hf": 0.43, "Li": 0.0, "Sr": 0.04}, "threshold_shift_V": -0.44, "largest_force_left_eV_per_angstrom": 0.098, "dopants": {"Li": {"effective_coordination_number": 2.24, "oxygen_bond_angstrom": 1.878, "share_of_its_oxygens_on_Si": 1.0, "share_of_its_oxygens_on_Hf": 0.0}, "Sr": {"effective_coordination_number": 5.96, "oxygen_bond_angstrom": 2.543, "share_of_its_oxygens_on_Si": 0.55, "share_of_its_oxygens_on_Hf": 0.55}}, "Si_O_Si_bridges": 41, "oxygens_on_one_Si": 14, "O_O_bonds": 0}, "structure_from_the_learned_potentials": {"cell_angstrom": [10.5, 10.5, 29.0], "elements": "Si O O O O O O Si O Si O O Si O Si Si O O O O O O O Si O Si Si Si O Si O O Si O Si O O O Si Si O O O O O O Si Si O O O O O O Si Si O O O O O Si Si O O O O Si O Si O Si O Hf Hf O Hf Hf Hf O O Hf Hf O O Hf Hf O Hf O O O O O O O Hf O Hf Hf O O O Hf O O O O O O Hf O O Hf O O O Hf O O O Hf O O O Hf O Hf O O O O O O O Hf Hf O Hf Hf O O O O O Li Sr O Sr O O Sr O Li Sr O Sr O Sr", "tags": "000101010101000101100110101010011100000101101001111000110010110010111110122221212221221211212122211112212211221111111222222112211121212112212111111111111111111", "positions_angstrom": [[4.192, 7.309, 6.429], [10.113, 2.678, 7.105], [5.676, 0.878, 5.307], [8.474, 0.742, 13.344], [7.445, 2.252, 6.812], [4.581, 9.373, 12.638], [2.158, 2.069, 6.583], [5.428, 9.858, 11.375], [2.629, 6.923, 6.201], [3.603, 2.528, 14.754], [1.363, 6.406, 8.529], [3.912, 6.517, 12.729], [7.486, 5.762, 8.763], [6.693, 7.176, 8.65], [5.198, 10.013, 6.126], [9.289, 0.243, 9.565], [8.448, 8.192, 6.562], [7.573, 5.146, 10.262], [9.165, 5.71, 12.214], [10.499, 6.681, 6.162], [5.989, 3.708, 5.439], [3.833, 4.053, 11.703], [2.356, 8.429, 10.153], [3.377, 1.341, 7.379], [0.088, 7.372, 10.791], [1.363, 6.176, 6.902], [1.292, 1.462, 12.711], [5.959, 2.256, 6.189], [5.13, 0.772, 10.778], [1.162, 3.162, 7.265], [6.44, 9.789, 7.147], [6.705, 5.335, 12.91], [1.538, 7.091, 10.0], [0.376, 0.687, 9.245], [8.837, 1.728, 7.41], [5.156, 6.067, 6.069], [8.263, 9.516, 8.965], [6.666, 4.734, 7.809], [5.213, 7.354, 9.267], [8.877, 2.37, 13.336], [4.788, 8.552, 5.523], [1.136, 10.455, 12.978], [4.783, 6.078, 10.138], [4.737, 2.256, 7.289], [9.36, 10.471, 11.118], [1.644, 3.34, 8.82], [6.424, 5.077, 6.215], [8.465, 9.955, 12.344], [0.005, 2.448, 12.984], [5.065, 1.932, 14.454], [8.583, 3.094, 14.704], [8.926, 6.031, 8.08], [8.643, 1.626, 9.017], [3.774, 10.405, 6.795], [2.878, 5.024, 16.145], [7.801, 4.829, 11.869], [4.245, 7.67, 8.026], [7.83, 5.786, 5.714], [5.217, 8.729, 10.135], [1.404, 4.589, 6.578], [8.172, 3.235, 12.093], [9.888, 7.153, 12.226], [8.938, 6.659, 6.569], [8.978, 0.225, 6.797], [2.434, 2.236, 13.672], [2.813, 1.052, 8.876], [1.01, 8.252, 15.846], [1.547, 1.796, 9.593], [1.737, 1.98, 11.183], [3.842, 5.612, 11.402], [6.972, 9.535, 11.945], [8.029, 9.513, 7.355], [4.601, 9.372, 15.638], [9.542, 1.49, 23.266], [4.294, 9.324, 22.166], [0.796, 7.885, 23.69], [6.043, 1.489, 23.267], [9.565, 10.432, 19.503], [9.542, 6.74, 23.265], [4.858, 6.894, 18.866], [2.544, 8.207, 21.873], [7.792, 9.327, 22.169], [2.544, 6.737, 23.262], [6.092, 1.987, 19.39], [0.79, 5.444, 23.632], [0.793, 4.073, 22.164], [9.549, 5.368, 19.372], [7.788, 5.446, 23.639], [0.8, 8.681, 17.74], [0.272, 6.796, 18.392], [7.794, 2.639, 23.693], [0.937, 0.255, 18.074], [6.044, 2.959, 21.877], [6.254, 9.305, 17.79], [7.794, 7.888, 23.693], [4.293, 7.885, 23.691], [7.792, 4.077, 22.167], [9.104, 1.685, 18.851], [4.54, 7.983, 17.121], [5.128, 0.685, 16.188], [7.77, 9.69, 20.048], [2.543, 2.957, 21.872], [4.291, 2.636, 23.691], [0.125, 6.638, 15.378], [7.788, 0.197, 23.641], [9.531, 0.238, 21.682], [5.978, 4.223, 17.883], [2.764, 8.698, 18.168], [0.796, 2.635, 23.69], [2.539, 0.233, 21.68], [7.612, 2.893, 18.258], [8.832, 7.01, 15.938], [9.149, 4.212, 17.797], [2.594, 0.044, 19.412], [2.226, 5.892, 10.901], [4.402, 4.23, 20.003], [0.646, 4.35, 19.928], [0.794, 9.323, 22.165], [9.542, 8.211, 21.878], [6.038, 0.236, 21.681], [0.79, 0.194, 23.634], [4.293, 4.074, 22.164], [2.54, 5.482, 21.68], [4.301, 9.599, 20.12], [3.676, 4.173, 14.96], [6.044, 6.737, 23.266], [6.037, 5.486, 21.679], [6.042, 5.479, 19.512], [9.266, 9.176, 17.902], [1.302, 4.998, 15.658], [4.294, 0.194, 23.637], [4.396, 0.654, 18.124], [6.044, 8.21, 21.878], [0.506, 6.845, 13.409], [9.531, 5.486, 21.68], [4.274, 2.836, 18.519], [5.961, 10.49, 19.498], [9.543, 2.961, 21.878], [2.543, 1.488, 23.264], [7.718, 7.842, 17.409], [4.293, 5.443, 23.636], [2.971, 4.255, 17.571], [6.189, 7.118, 16.279], [0.826, 9.428, 20.065], [6.691, 1.81, 16.775], [4.59, 2.417, 11.272], [2.44, 8.558, 12.732], [3.409, 6.523, 16.258], [6.531, 4.113, 15.096], [3.386, 1.908, 16.252], [7.773, 4.226, 20.01], [1.603, 4.5, 12.83], [9.063, 8.46, 12.78], [3.501, 9.665, 9.43], [2.534, 6.082, 19.402], [7.761, 6.636, 18.96], [5.848, 7.603, 13.682], [2.645, 2.036, 19.323], [0.752, 2.762, 17.842]]}, "structure_after_r2SCAN": {"cell_angstrom": [10.5, 10.5, 29.0], "elements": "Si O O O O O O Si O Si O O Si O Si Si O O O O O O O Si O Si Si Si O Si O O Si O Si O O O Si Si O O O O O O Si Si O O O O O O Si Si O O O O O Si Si O O O O Si O Si O Si O Hf Hf O Hf Hf Hf O O Hf Hf O O Hf Hf O Hf O O O O O O O Hf O Hf Hf O O O Hf O O O O O O Hf O O Hf O O O Hf O O O Hf O O O Hf O Hf O O O O O O O Hf Hf O Hf Hf O O O O O Li Sr O Sr O O Sr O Li Sr O Sr O Sr", "tags": "000101010101000101100110101010011100000101101001111000110010110010111110122221212221221211212122211112212211221111111222222112211121212112212111111111111111111", "positions_angstrom": [[4.192, 7.309, 6.429], [10.113, 2.678, 7.105], [5.676, 0.878, 5.307], [8.409, 0.605, 13.349], [7.445, 2.252, 6.812], [4.576, 9.466, 12.541], [2.158, 2.069, 6.583], [5.442, 9.908, 11.282], [2.629, 6.923, 6.201], [3.727, 2.406, 14.408], [1.363, 6.406, 8.529], [3.976, 6.498, 12.678], [7.486, 5.762, 8.763], [6.693, 7.176, 8.65], [5.198, 10.013, 6.126], [9.295, 0.235, 9.545], [8.448, 8.192, 6.562], [7.631, 5.038, 10.192], [9.223, 5.572, 12.144], [10.499, 6.681, 6.162], [5.989, 3.708, 5.439], [3.813, 4.015, 11.617], [2.314, 8.454, 10.177], [3.377, 1.341, 7.379], [0.046, 7.289, 10.721], [1.363, 6.176, 6.902], [1.195, 1.352, 12.686], [5.959, 2.256, 6.189], [5.21, 0.811, 10.637], [1.162, 3.162, 7.265], [6.44, 9.789, 7.147], [6.706, 5.354, 12.696], [1.536, 7.107, 9.996], [0.371, 0.646, 9.16], [8.837, 1.728, 7.41], [5.156, 6.067, 6.069], [8.263, 9.516, 8.965], [6.666, 4.734, 7.809], [5.213, 7.354, 9.267], [8.768, 2.238, 13.388], [4.788, 8.552, 5.523], [1.097, 10.339, 12.937], [4.81, 6.06, 10.119], [4.737, 2.256, 7.289], [9.382, 10.487, 11.103], [1.644, 3.34, 8.82], [6.424, 5.077, 6.215], [8.482, 9.871, 12.28], [-0.09, 2.302, 13.102], [5.101, 1.687, 14.019], [8.373, 2.912, 14.765], [8.926, 6.031, 8.08], [8.643, 1.626, 9.017], [3.774, 10.405, 6.795], [2.93, 4.786, 15.763], [7.848, 4.745, 11.783], [4.245, 7.67, 8.026], [7.83, 5.786, 5.714], [5.2, 8.731, 10.108], [1.404, 4.589, 6.578], [8.148, 3.152, 12.125], [9.924, 7.046, 12.184], [8.938, 6.659, 6.569], [8.978, 0.225, 6.797], [2.394, 2.152, 13.537], [2.813, 1.052, 8.876], [1.019, 8.089, 15.39], [1.512, 1.77, 9.555], [1.533, 1.959, 11.154], [3.842, 5.587, 11.368], [6.992, 9.501, 11.819], [8.029, 9.513, 7.355], [4.579, 9.067, 15.235], [9.621, 1.188, 22.765], [4.373, 9.021, 21.664], [0.874, 7.582, 23.188], [6.122, 1.186, 22.765], [9.627, 10.167, 19.033], [9.621, 6.437, 22.764], [4.942, 6.55, 18.433], [2.623, 7.904, 21.371], [7.871, 9.024, 21.667], [2.622, 6.434, 22.761], [6.183, 1.731, 18.856], [0.869, 5.141, 23.13], [0.872, 3.77, 21.662], [9.573, 5.028, 18.845], [7.867, 5.144, 23.137], [0.889, 8.51, 17.254], [0.348, 6.458, 17.547], [7.873, 2.336, 23.191], [1.018, 0.025, 17.615], [6.122, 2.656, 21.376], [6.296, 8.916, 17.377], [7.873, 7.585, 23.191], [4.371, 7.582, 23.19], [7.87, 3.774, 21.665], [9.188, 1.414, 18.368], [4.594, 7.714, 16.76], [5.179, 0.394, 15.68], [7.846, 9.408, 19.558], [2.622, 2.654, 21.37], [4.37, 2.333, 23.189], [0.192, 6.318, 15.32], [7.867, -0.105, 23.14], [9.61, -0.065, 21.18], [6.076, 3.883, 17.34], [2.828, 8.424, 17.758], [0.874, 2.332, 23.189], [2.618, -0.07, 21.179], [7.704, 2.521, 17.604], [8.805, 6.646, 15.463], [9.256, 3.911, 17.275], [2.694, -0.237, 18.964], [2.256, 5.897, 10.853], [4.49, 3.928, 19.509], [0.718, 4.107, 19.411], [0.872, 9.02, 21.663], [9.621, 7.909, 21.376], [6.117, -0.066, 21.179], [0.869, -0.108, 23.132], [4.372, 3.772, 21.662], [2.619, 5.18, 21.178], [4.407, 9.317, 19.629], [3.891, 4.029, 14.655], [6.122, 6.434, 22.764], [6.116, 5.183, 21.178], [6.124, 5.114, 19.022], [9.333, 8.877, 17.454], [1.386, 4.636, 15.222], [4.372, -0.109, 23.135], [4.456, 0.33, 17.642], [6.123, 7.907, 21.376], [0.561, 6.665, 13.295], [9.61, 5.184, 21.178], [4.332, 2.517, 18.01], [6.056, 10.233, 18.99], [9.622, 2.658, 21.376], [2.622, 1.185, 22.762], [7.789, 7.559, 16.954], [4.372, 5.14, 23.134], [3.024, 4.018, 17.186], [6.2, 6.812, 15.843], [0.882, 9.117, 19.564], [6.848, 1.132, 16.405], [4.759, 2.493, 11.09], [2.516, 8.482, 13.064], [3.334, 6.317, 15.94], [6.531, 4.454, 14.879], [3.582, 1.796, 15.937], [7.88, 3.908, 19.478], [1.422, 4.342, 12.507], [9.05, 8.357, 12.688], [3.452, 9.644, 9.455], [2.606, 5.809, 18.918], [7.85, 6.325, 18.466], [5.95, 7.615, 13.365], [2.732, 1.744, 18.863], [0.856, 2.496, 17.33]]}, "run_times": ["melt and quench of 2 cells with the learned potential PET-MAD, 64 runs (159 atoms): 2,457 to 6,247 s each on 4 vCPUs (AMD EPYC, Intel Xeon).", "r²SCAN relaxation, 128 runs (159 atoms): 148 to 805 s each on 16 vCPUs (AMD EPYC, Intel Xeon).", "HSE06 single point, 4 runs (159 atoms): 485 to 818 s each on 16 vCPUs (AMD EPYC, Intel Xeon)."]}